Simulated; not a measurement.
{"series": "Ions by the loss of Cl from AlClL (L neutral), in the gas", "what_changes": "the ligand L", "about": "These values are gathered from the members' own records, and the series may have further members that aren't given here. A pair of members is compared in the methods that have both. The methods disagree on it if two put it in opposite orders, each by more than any stated margin, and it's otherwise too close to tell if one is within that margin. Signs are counted likewise. A percentage is null where the mean size is within the margin. Agreement between methods doesn't show that they're right.", "quantities": [{"quantity": "the threshold at 0 K of dissociative attachment, with the electron on what is lost, in eV"}, {"quantity": "the threshold at 0 K of dissociative ionisation, in eV", "methods_and_checks": ["A threshold is the least energy that an electron has to bring for the parts at rest, with no barrier or resonance calculated, and a negative one means that the step gives out energy. Single points in PySCF, in a triple-zeta basis with diffuse functions (quadruple zeta for CCSD(T)), on ωB97X-D3(BJ) structures, with a shared spin–orbit shift and, unless the value is vertical, zero-point energy. A member may never have been made. Each ion has the lowest form that any start reached. Other isomers weren't searched for, and may lie lower. The check that follows covers only the members that are marked as within it. On 16 measured thresholds of dissociative ionisation (of halomethanes, three hydrides and three carbonyls), ωB97M-V is off by a mean of 0.25 eV (2.1%), which passes the limit of 3% that was set beforehand, as do its trends."], "members": [{"member": "e⁻ + AlCl(PH3) → Al(PH3)⁺ + Cl + 2 e⁻ (L = PH3, phosphine)", "ωB97M-V": 10.32, "PBE0-D3(BJ)": 10.37, "r²SCAN-D4": 10.48, "B2GP-PLYP-D3(BJ)": 10.27, "CCSD(T)": 10.38}, {"member": "e⁻ + AlCl(AsH3) → Al(AsH3)⁺ + Cl + 2 e⁻ (L = AsH3, arsine)", "ωB97M-V": 10.4, "PBE0-D3(BJ)": 10.45, "r²SCAN-D4": 10.57, "B2GP-PLYP-D3(BJ)": 10.36, "CCSD(T)": 10.46}, {"member": "e⁻ + AlCl(NH3) → Al(NH3)⁺ + Cl + 2 e⁻ (L = NH3, ammine)", "ωB97M-V": 9.98, "PBE0-D3(BJ)": 10.1, "r²SCAN-D4": 10.22, "B2GP-PLYP-D3(BJ)": 9.98, "CCSD(T)": 10.08}, {"member": "e⁻ + AlCl(NMe3) → Al(NMe3)⁺ + Cl + 2 e⁻ (L = NMe3, trimethylamine)", "ωB97M-V": 9.72, "PBE0-D3(BJ)": 9.79, "r²SCAN-D4": 9.92, "B2GP-PLYP-D3(BJ)": 9.68, "CCSD(T)": 9.79}, {"member": "e⁻ + AlCl(OH2) → Al(OH2)⁺ + Cl + 2 e⁻ (L = OH2, aqua)", "ωB97M-V": 10.12, "PBE0-D3(BJ)": 10.26, "r²SCAN-D4": 10.37, "B2GP-PLYP-D3(BJ)": 10.14, "CCSD(T)": 10.22}], "agreement": {"margin": 0.05, "all methods": {"on_each_member's_sign": {"agree": 5, "disagree": 0}, "on_each_pair's_order": {"agree": 10, "disagree": 0}}, "PBE0-D3(BJ) against ωB97M-V": {"on_each_member's_sign": {"agree": 5, "disagree": 0}, "on_each_pair's_order": {"agree": 10, "disagree": 0}, "mean_difference": 0.086, "mean_absolute_difference_as_percent_of_the_mean_size": 0.9, "mean_absolute_difference_in_changes_between_members_as_percent_of_their_mean_size": 14.7}, "r²SCAN-D4 against ωB97M-V": {"on_each_member's_sign": {"agree": 5, "disagree": 0}, "on_each_pair's_order": {"agree": 10, "disagree": 0}, "mean_difference": 0.204, "mean_absolute_difference_as_percent_of_the_mean_size": 2.0, "mean_absolute_difference_in_changes_between_members_as_percent_of_their_mean_size": 14.7}, "B2GP-PLYP-D3(BJ) against ωB97M-V": {"on_each_member's_sign": {"agree": 5, "disagree": 0}, "on_each_pair's_order": {"agree": 10, "disagree": 0}, "mean_difference": -0.022, "mean_absolute_difference_as_percent_of_the_mean_size": 0.3, "mean_absolute_difference_in_changes_between_members_as_percent_of_their_mean_size": 10.6}, "CCSD(T) against ωB97M-V": {"on_each_member's_sign": {"agree": 5, "disagree": 0}, "on_each_pair's_order": {"agree": 10, "disagree": 0}, "mean_difference": 0.078, "mean_absolute_difference_as_percent_of_the_mean_size": 0.8, "mean_absolute_difference_in_changes_between_members_as_percent_of_their_mean_size": 7.1}}}, {"quantity": "the threshold at 0 K of dissociative attachment, with the electron on what remains, in eV"}]}